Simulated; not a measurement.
{"material": "amorphous SiO₂/largely crystalline HfO₂ with an oxide layer of B", "family": "dipole layers between amorphous silica and largely crystalline hafnia", "design": {"dopant": "B", "codopant": null, "share": 50}, "added_cations_1e14_per_cm2": {"B": 7.26}, "method": "Learned potentials made this structure. NEP89 quenched the two films, and PET-MAD relaxed them, and then, with every mass set to 25 u, melted the middle of the stack at 5000 K, held it at 3200 K for 4.5 ps, cooled it to 1400 K in 9 ps and then to 100 K, and relaxed it. r²SCAN at 500 eV (PAW, Γ point, dipole correction) then relaxed it for up to 12 steps, towards 0.12 eV/Å. Atoms tagged 0 stayed where the potentials put them, and those tagged 2 moved as one body. A threshold shift is the vacuum step of a blank, which is the same stack with a layer of HfO₂, less this stack's.", "check_against_measurements": "This method missed its check: for six elements, differences between mean shifts were 0.32 V off, where 0.25 was allowed and predicting no change gives 0.44. That supports a large change's direction, and not its size. The other quantities are unchecked. No measured shift was compared for B.", "limits": "There is no silicon channel, gate metal or fixed charge, and the layer was put at the interface by hand. The potentials have no explicit long-range electrostatics. PET-MAD's energies favour large dipoles more than r²SCAN's do, so it probably exaggerates differences between layers. The slab's free faces can set its gap.", "note": "This is one small glass. Its step scatters by about 0.8 V from glass to glass, so only the mean of many is a prediction. A state's shares are as the DFT code divides it among the atoms, and another division would give other shares.", "caution": "Some of these results are doubtful; see the notes after them.", "zero_of_the_shifts": "The blank only adds HfO₂ to HfO₂, which should shift nothing, yet its vacuum step lies 0.26 ± 0.05 V from that of the stack with no layer, for an unknown cause. So the zero of these shifts is unsure by about that much, and those from the blank were mostly more negative than the measured ones. This layer's mean shift is negative from the blank and positive from the stack with no layer, so the calculation doesn't show which way it moves a threshold.", "threshold_shift_of_all_cells_V": {"mean": -0.07, "standard_error": 0.08, "cells": 127, "mean_from_the_stack_with_no_layer": 0.189}, "left_out_of_the_mean_because": "the gap was under 0.2 eV", "r2SCAN": {"vacuum_step_hafnia_less_silica_eV": -4.098, "slab_gap_eV": 0.124, "highest_filled_state_shares": {"Si": 0.07, "O": 0.93, "Hf": 0.0, "B": 0.0}, "lowest_empty_state_shares": {"Si": 0.0, "O": 0.39, "Hf": 0.61, "B": 0.0}, "threshold_shift_V": 2.006, "largest_force_left_eV_per_angstrom": 0.084, "dopants": {"B": {"effective_coordination_number": 3.09, "oxygen_bond_angstrom": 1.39, "share_of_its_oxygens_on_Si": 0.32, "share_of_its_oxygens_on_Hf": 0.68}}, "Si_O_Si_bridges": 41, "oxygens_on_one_Si": 14, "O_O_bonds": 0}, "structure_from_the_learned_potentials": {"cell_angstrom": [10.5, 10.5, 29.0], "elements": "Si O Si Si Si O O O O Si O O Si O O O O O Si O O Si O O Si Si O Si O Si O O O O Si O O Si O Si O O O Si Si O Si Si Si O Si O O O Si O O O O O O O O Si O O O O O Si O O O Hf Hf Hf Hf Hf Hf O Hf O Hf O O O O O Hf Hf O O O O Hf O O O Hf O O O O O Hf O O O O Hf Hf Hf Hf O O O O O O O O Hf O Hf O O O Hf O O O O Hf O O O O Hf O Hf O O Hf O O O O B O B O O O B B B O O O B O B O B", "tags": "11110110001110111110001100100110001001000111100100111100011001000011011112122121111121212221122221111212121121221211221111211221112211222222122211111111111111111111", "positions_angstrom": [[8.371, 9.082, 11.829], [9.707, 9.799, 12.338], [6.995, 7.086, 13.852], [2.346, 7.35, 9.72], [8.864, 7.868, 6.598], [10.311, 2.156, 12.245], [1.6, 6.18, 10.563], [5.533, 2.681, 6.936], [7.373, 4.471, 6.296], [2.384, 2.802, 9.151], [3.762, 0.06, 14.985], [9.294, 3.962, 10.564], [4.967, 5.363, 12.173], [10.433, 10.126, 8.826], [4.473, 10.221, 10.854], [8.687, 1.256, 10.024], [8.714, 8.254, 10.51], [3.407, 1.846, 9.948], [7.597, 7.496, 9.565], [9.747, 3.645, 5.647], [7.304, 3.575, 8.74], [9.928, 2.061, 6.027], [5.695, 6.629, 12.98], [5.126, 1.021, 16.723], [4.35, 5.27, 9.055], [6.373, 3.944, 7.446], [1.239, 6.848, 13.103], [0.784, 9.171, 7.814], [3.167, 4.187, 8.936], [1.817, 5.715, 12.096], [0.909, 4.403, 12.241], [6.188, 0.344, 5.917], [8.029, 0.079, 7.762], [1.421, 7.861, 8.5], [0.122, 3.375, 11.257], [2.064, 2.247, 7.688], [4.922, 0.519, 8.269], [6.266, 2.696, 13.369], [10.311, 8.581, 6.677], [8.949, 4.845, 6.428], [3.718, 6.763, 9.135], [0.533, 0.737, 15.024], [7.877, 8.086, 12.997], [8.501, 4.565, 9.298], [4.712, 0.916, 9.81], [1.906, 10.106, 7.131], [2.13, 1.106, 6.554], [7.392, 1.226, 11.022], [5.07, 1.144, 6.769], [5.334, 5.141, 7.787], [3.264, 9.636, 11.708], [3.864, 9.049, 13.138], [6.054, 1.67, 10.251], [7.826, 5.902, 9.836], [7.746, 10.481, 6.156], [3.649, 1.097, 5.971], [9.071, 6.394, 5.923], [5.078, 5.124, 10.56], [5.623, 4.09, 12.932], [9.815, 1.931, 7.656], [0.899, 1.515, 5.556], [6.942, 2.598, 14.86], [9.45, 4.824, 7.985], [9.256, 0.728, 8.595], [8.181, 7.773, 8.083], [7.981, 8.925, 5.717], [3.37, 5.49, 12.493], [7.254, 10.227, 11.591], [8.751, 1.072, 5.439], [2.807, 8.335, 16.847], [6.131, 7.967, 9.876], [1.064, 2.929, 10.026], [8.8, 6.114, 19.899], [7.039, 9.032, 23.132], [3.676, 4.992, 19.453], [8.789, 6.448, 22.033], [5.287, 1.196, 22.03], [1.484, 1.856, 18.281], [5.287, 6.446, 22.034], [8.454, 10.103, 15.506], [4.76, 2.302, 18.322], [7.069, 9.627, 17.307], [8.449, 6.338, 16.176], [3.429, 6.98, 17.499], [1.786, 10.327, 23.501], [0.024, 6.37, 15.14], [0.042, 5.04, 21.553], [5.502, 3.77, 19.356], [0.038, 9.035, 23.132], [1.787, 6.446, 22.037], [0.035, 10.289, 21.548], [10.29, 5.738, 17.332], [8.444, 1.177, 19.789], [3.536, 10.284, 21.546], [0.038, 3.783, 23.134], [7.039, 2.309, 21.742], [1.786, 2.633, 23.558], [2.069, 8.614, 19.663], [7.006, 5.188, 19.388], [8.963, 8.214, 16.73], [7.264, 5.604, 17.496], [8.789, 7.884, 23.559], [0.449, 8.602, 14.439], [5.287, 10.325, 23.503], [7.263, 9.87, 19.34], [0.039, 7.565, 21.742], [2.188, 0.217, 12.206], [6.092, 10.474, 14.573], [8.786, 10.326, 23.507], [3.826, 9.594, 19.638], [8.789, 1.197, 22.032], [3.538, 9.032, 23.131], [0.363, 9.591, 19.565], [1.788, 7.886, 23.561], [5.567, 8.817, 19.662], [7.132, 1.932, 17.987], [7.04, 10.282, 21.547], [3.537, 7.559, 21.745], [5.24, 6.193, 19.918], [8.953, 8.968, 19.567], [1.763, 5.729, 19.733], [7.05, 0.997, 16.017], [0.037, 2.317, 21.739], [0.469, 0.536, 13.042], [0.288, 3.325, 18.451], [7.039, 7.559, 21.743], [8.785, 5.075, 23.504], [10.413, 5.002, 19.36], [4.999, 0.897, 19.678], [7.802, 5.787, 14.397], [5.288, 2.633, 23.556], [3.534, 5.032, 21.551], [10.424, 9.698, 16.051], [2.951, 1.442, 16.971], [7.035, 5.033, 21.548], [3.537, 2.31, 21.743], [5.286, 5.074, 23.506], [3.536, 3.781, 23.134], [8.789, 2.634, 23.56], [1.785, 1.198, 22.029], [1.738, 0.75, 19.911], [5.288, 7.884, 23.557], [7.038, 3.781, 23.132], [1.788, 5.076, 23.513], [8.321, 3.556, 19.357], [1.976, 5.582, 16.209], [2.571, 8.502, 10.826], [0.595, 7.299, 14.173], [3.872, 4.712, 17.379], [3.577, 9.225, 14.427], [4.892, 1.705, 13.475], [3.637, 9.68, 17.394], [0.178, 0.261, 17.896], [0.665, 5.91, 16.284], [7.806, 8.946, 16.238], [3.84, 0.439, 16.515], [1.244, 8.479, 17.075], [3.03, 3.012, 19.126], [3.184, 8.252, 15.263], [4.987, 0.608, 14.227], [7.037, 7.882, 15.431], [8.005, 2.27, 19.047], [7.402, 2.212, 12.321], [3.115, 5.724, 16.956]]}, "structure_after_r2SCAN": {"cell_angstrom": [10.5, 10.5, 29.0], "elements": "Si O Si Si Si O O O O Si O O Si O O O O O Si O O Si O O Si Si O Si O Si O O O O Si O O Si O Si O O O Si Si O Si Si Si O Si O O O Si O O O O O O O O Si O O O O O Si O O O Hf Hf Hf Hf Hf Hf O Hf O Hf O O O O O Hf Hf O O O O Hf O O O Hf O O O O O Hf O O O O Hf Hf Hf Hf O O O O O O O O Hf O Hf O O O Hf O O O O Hf O O O O Hf O Hf O O Hf O O O O B O B O O O B B B O O O B O B O B", "tags": "11110110001110111110001100100110001001000111100100111100011001000011011112122121111121212221122221111212121121221211221111211221112211222222122211111111111111111111", "positions_angstrom": [[8.364, 9.001, 11.776], [9.667, 9.734, 12.406], [7.006, 6.909, 13.706], [2.318, 7.293, 9.687], [8.864, 7.868, 6.598], [10.294, 2.085, 12.226], [1.591, 6.081, 10.493], [5.533, 2.681, 6.936], [7.373, 4.471, 6.296], [2.384, 2.802, 9.151], [3.764, -0.207, 14.856], [9.269, 3.914, 10.557], [4.951, 5.232, 12.12], [10.433, 10.126, 8.826], [4.429, 10.168, 10.788], [8.685, 1.239, 10.029], [8.844, 8.223, 10.479], [3.402, 1.847, 9.965], [7.621, 7.501, 9.584], [9.747, 3.645, 5.647], [7.304, 3.575, 8.74], [9.928, 2.061, 6.027], [5.655, 6.482, 12.944], [5.138, 0.63, 16.605], [4.35, 5.27, 9.055], [6.373, 3.944, 7.446], [1.285, 6.72, 13.026], [0.784, 9.171, 7.814], [3.167, 4.187, 8.936], [1.82, 5.587, 12.004], [0.884, 4.312, 12.223], [6.188, 0.344, 5.917], [8.029, 0.079, 7.762], [1.421, 7.861, 8.5], [0.086, 3.307, 11.225], [2.064, 2.247, 7.688], [4.922, 0.519, 8.269], [6.214, 2.559, 13.328], [10.311, 8.581, 6.677], [8.949, 4.845, 6.428], [3.718, 6.763, 9.135], [0.47, 0.559, 15.011], [7.878, 7.964, 12.93], [8.499, 4.565, 9.29], [4.694, 0.902, 9.799], [1.906, 10.106, 7.131], [2.13, 1.106, 6.554], [7.391, 1.166, 11.012], [5.07, 1.144, 6.769], [5.334, 5.141, 7.787], [3.258, 9.536, 11.636], [3.917, 8.853, 13.0], [6.031, 1.633, 10.297], [7.869, 5.899, 9.857], [7.746, 10.481, 6.156], [3.649, 1.097, 5.971], [9.071, 6.394, 5.923], [5.101, 5.04, 10.526], [5.548, 3.948, 12.925], [9.815, 1.931, 7.656], [0.899, 1.515, 5.556], [6.839, 2.394, 14.846], [9.45, 4.824, 7.985], [9.256, 0.728, 8.595], [8.181, 7.773, 8.083], [7.981, 8.925, 5.717], [3.355, 5.337, 12.424], [7.27, 10.177, 11.598], [8.751, 1.072, 5.439], [2.741, 8.046, 16.648], [6.23, 7.975, 10.048], [1.052, 2.888, 10.014], [8.788, 5.672, 19.752], [7.032, 8.508, 22.965], [3.654, 4.516, 19.282], [8.782, 5.924, 21.866], [5.28, 0.673, 21.864], [1.477, 1.438, 18.116], [5.28, 5.922, 21.868], [8.402, 9.803, 15.387], [4.771, 1.818, 18.226], [7.028, 9.279, 17.18], [8.43, 6.041, 15.996], [3.407, 6.711, 17.284], [1.779, 9.803, 23.335], [-0.022, 6.105, 14.985], [0.035, 4.516, 21.387], [5.502, 3.35, 19.139], [0.031, 8.511, 22.966], [1.78, 5.923, 21.871], [0.028, 9.765, 21.382], [10.272, 5.368, 17.154], [8.418, 0.735, 19.647], [3.529, 9.76, 21.38], [0.031, 3.259, 22.968], [7.032, 1.786, 21.576], [1.778, 2.109, 23.392], [2.056, 8.146, 19.536], [7.003, 4.761, 19.188], [8.933, 7.898, 16.608], [7.285, 5.21, 17.324], [8.782, 7.36, 23.393], [0.381, 8.361, 14.372], [5.28, 9.801, 23.337], [7.235, 9.425, 19.18], [0.032, 7.041, 21.576], [2.212, 0.085, 12.266], [6.081, 10.256, 14.396], [8.779, 9.802, 23.341], [3.802, 9.118, 19.45], [8.782, 0.673, 21.866], [3.531, 8.509, 22.964], [0.357, 9.137, 19.346], [1.781, 7.363, 23.394], [5.543, 8.345, 19.492], [7.125, 1.544, 17.863], [7.033, 9.759, 21.38], [3.53, 7.035, 21.579], [5.231, 5.719, 19.765], [8.934, 8.536, 19.419], [1.744, 5.283, 19.6], [7.036, 0.712, 15.856], [0.03, 1.793, 21.573], [0.46, 0.471, 12.996], [0.32, 2.932, 18.26], [7.032, 7.036, 21.577], [8.778, 4.551, 23.338], [10.394, 4.588, 19.153], [5.035, 0.412, 19.578], [7.82, 5.583, 14.198], [5.281, 2.109, 23.39], [3.527, 4.508, 21.384], [10.346, 9.454, 15.91], [2.972, 1.116, 16.833], [7.028, 4.51, 21.382], [3.53, 1.786, 21.577], [5.279, 4.55, 23.34], [3.53, 3.257, 22.968], [8.782, 2.11, 23.394], [1.778, 0.675, 21.862], [1.756, 0.276, 19.73], [5.281, 7.36, 23.391], [7.031, 3.257, 22.966], [1.781, 4.552, 23.347], [8.357, 3.127, 19.207], [1.945, 5.327, 16.022], [2.487, 8.43, 10.813], [0.562, 7.078, 14.062], [3.769, 4.409, 17.246], [3.562, 8.984, 14.264], [4.857, 1.526, 13.396], [3.603, 9.351, 17.237], [0.107, -0.075, 17.794], [0.628, 5.6, 16.099], [7.77, 8.623, 16.116], [3.845, 0.107, 16.352], [1.194, 8.216, 16.979], [3.04, 2.555, 19.017], [3.09, 8.015, 15.069], [4.966, 0.389, 14.074], [7.001, 7.6, 15.319], [8.009, 1.844, 18.908], [7.406, 2.141, 12.332], [3.064, 5.449, 16.8]]}, "notes_on_the_results": {"known_limit": "The melt's height was fixed by an assumed volume for each oxide, mostly near its crystal's, so the added thickness largely repeats that input, and says little about which volumes suit a glass. Also, the blank's own HfO₂ opens about two Si–O–Si bridges a cell, and leaves about four more oxygens on one Si, so a gain in bridges against the blank needn't mean that a layer makes any. "}, "run_times": ["melt and quench of 2 cells with the learned potential PET-MAD, 64 runs (164 atoms): 2,351 to 4,803 s each on 4 vCPUs (AMD EPYC, Intel Xeon).", "r²SCAN relaxation, 128 runs (164 atoms): 96 to 655 s each on 16 vCPUs (AMD EPYC, Intel Xeon).", "HSE06 single point, 4 runs (164 atoms): 414 to 902 s each on 16 vCPUs (AMD EPYC, Intel Xeon)."]}